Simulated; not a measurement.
{"formula": "MoB", "space_group": "I4_1/amd", "property": "dilute substitutional solute", "of": {"solute": "Al"}, "method": {"name": "r²SCAN supercell, relaxed in a fixed cell and corrected for its strain", "program": "dft", "known_error": "In pure non-magnetic metals, plain r²SCAN missed 22 measured heats of solution by 0.13 eV on average and up to 0.5, 32 changes of volume by 0.6 Å³ and up to 3.8, with transition metals' the worst, and 18 bindings with a vacancy by 0.07 eV and up to 0.2, and all three heats at saturation were 0.3 to 0.7 eV too high; no compound was checked."}, "notes": ["One atom of Al took the place of one of Mo or B in a supercell of 72 atoms that repeats every 9.3 Å, and the atoms were relaxed in the fixed cell. Each of two unlike sites was calculated.", "No site between the atoms was calculated. Each relaxation kept its starting symmetry, so a lower form with less would have been missed. Zero-point motion and the entropy of vibrations are left out."], "values": {"replaces": "Mo", "heat_of_solution_from_its_element_eV": 0.34, "chemical_potential_of_the_replaced_atom_for_that_heat_from_its_element_eV": -0.75, "heat_of_solution_at_saturation_eV": 0.74, "change_of_volume_Å3_per_solute_atom": -1.2}, "structure": {"origin_choice": 2, "cell": {"a": 3.115, "c": 16.963}, "sites": [["Mo", "8e", 0, 0.25, 0.0718], ["B", "8e", 0, 0.25, 0.2196]], "relaxed_in": "r²SCAN", "starting_structure": "a measured one from the Crystallography Open Database"}, "ground_state": {"method": "r²SCAN", "program": "dft", "energy_above_hull_meV_per_atom": 0, "magnetic_order": "none"}, "notes_on_the_results": {"notes": ["Its heat of solution on Mo is 0.34 eV, counted from fcc Al (space group Fm-3m). That is for the growth of the host that favours the solute most, with a chemical potential, counted from the element at 0 K, of −0.75 eV for Mo, in equilibrium with solid MoB₂ from the Materials Project. It would be 1.71 eV on B, in the growth that favours each. So those differences aren't site preferences. In a growth in which the host is poorest in Mo, the Al prefers the site of Mo to that of B by 2.12 eV. In a growth in which the host is poorest in B, the Al prefers the site of Mo to that of B by 0.62 eV. At saturation the heat on Mo is 0.74 eV, with chemical potentials, counted from the elements at 0 K, of −0.40 eV for Al and −0.75 eV for Mo, in equilibrium with solid MoB₂ from the Materials Project and solid MoAlB from the Materials Project. The higher that is, the less dissolves.", "Relaxing moves the nearest atoms: 7 B by 0.02 Å inwards on average. By the cell's stress and the host's bulk modulus, each atom of Al would shrink the crystal by 1.2 Å³, or 12% of a mean atom's volume. No moment was put on the solute."]}, "run_times": {"this_property": ["Choice of a supercell: 3 s on 16 vCPUs (AMD EPYC).", "r²SCAN single point, 7 runs: from 25 s (8 atoms, 1,800 k-points) to 2.3 min (72 atoms, 200 k-points) on 16 vCPUs (AMD EPYC), summing to 7.9 min.", "r²SCAN relaxation in a fixed cell, 4 runs (72 atoms, 3×3×3 k-mesh): from 37 s (4 steps) to 52 s (5 steps) on 16 vCPUs, summing to 2.9 min.", "Together these used 2.9 vCPU-hours.", "Its runs, timed or not, include those on the perfect crystal, but not any shared ones behind its elements' energies and its competing phases."]}}